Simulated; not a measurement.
{"formula": "K3VBr6", "space_group": "R-3c", "property": "altermagnetism and spin splitting", "method": {"name": "r²SCAN+U+rVV10 (U = 1 eV on V)", "program": "dft", "known_error": "Its classing of a given order agreed with a second analysis for all 137 antiferromagnets in our tests, and r²SCAN overstated the largest splitting by 40% in the one metal that we set against photoemission (Yang et al., arXiv:2405.12575)."}, "notes": ["These values belong to the calculated collinear order, which may well not be the real one, and another order would have others.", "The remaining notes are on the crystal's structure and ground state.", "In our tests on five chlorides and bromides, the gap in r²SCAN with a U was up to 1.5 eV too narrow.", "r²SCAN+U+rVV10 can choose the wrong magnetic order, or give one to a crystal that really has none."], "caution": "The crystal's structure or ground state is in some doubt; see the notes after the results.", "structure": {"cell": {"a": 12.399, "c": 14.382}, "sites": [["K", "18e", 0.3774, 0, 0.25], ["V", "6b", 0, 0, 0], ["Br", "36f", 0.0291, 0.1806, 0.3957]], "relaxed_in": "r²SCAN+U+rVV10 (U = 1 eV on V)", "starting_structure": "a guess, made by putting other elements into another crystal's structure, and relaxing or resizing it with learned potentials"}, "values": {"is_altermagnet": true, "largest_spin_moment_within_a_sphere_μB": 1.85, "wave_type": "g", "mean_splitting_in_the_top_1_eV_of_filled_states_eV": 0.004, "mean_splitting_in_the_bottom_1_eV_of_empty_states_eV": 0.0, "largest_splitting_in_those_filled_states_eV": 0.033, "is_clearly_below_other_sorts_of_order": false, "best_other_order_less_best_altermagnet_meV_per_magnetic_atom": 0.2}, "ground_state": {"method": "r²SCAN+U+rVV10", "program": "dft", "energy_above_hull_meV_per_atom": 0, "magnetic_order": "antiferromagnetic", "kind_of_order_is_decided_in_this_method": false}, "notes_on_the_results": {"notes": ["In the calculated order, spins are opposed in all of the V–V pairs at 7.19 Å and in all at 7.55 Å. The real crystal's pattern can be another.", "It is an altermagnet, of g-wave type. No translation or inversion takes one spin's atoms to the other's, but a twofold rotation does. So the two spins' bands are split, with a sign that changes across four surfaces through Γ. Of the orders that were searched, the best that isn't an altermagnet lies within 0.5 meV per V of it, which is too close to rank. An order that alternates from cell to cell is no altermagnet. For each of the 3 distinct ways to double the cell, the one that is most like this order was also run, with no atom moved from this order's own relaxed structure. The lowest of those, which alternates across the (101) planes, lies within 0.5 meV per V of it, which is too close to rank. The energy that is given for the best other order counts the lowest of the doubled cells too.", "The splittings leave out spin–orbit coupling, and are between each band and the same band of the other spin at its k-point. A mean splitting is over a mesh of 251 k-points that is skewed to keep off the planes where symmetry allows no splitting. The largest splitting found in the top 1 eV of the filled states is 0.033 eV, between −0.58 and −0.55 eV from the valence top, at a point near k = (0.25, 0.59, 0.23). Bands are paired in order of energy, which understates a splitting where they cross. Here k is in the reciprocal axes of the conventional cell.", "The remaining notes are on the crystal's structure and ground state.", "An estimate puts this formula's other structure higher. It rests on a stored DFT result in the DFT code's r²SCAN+U, shifted by a fit to the scale of the DFT code's r²SCAN+U+rVV10. Only the shift depends on a structure that a learned potential relaxed.", "The magnetic order is undecided, since the lowest states are too close to rank with confidence. The spins lie 7.2 Å or more apart and hardly couple, so they would be paramagnetic at all but the lowest temperatures.", "The gap depends on the order: in r²SCAN+U+rVV10 and on the same k-points, another state, with a net moment of 2.0 μB per formula unit, has a gap that is 0.12 eV narrower."]}, "run_times": {"this_property": ["r²SCAN+U+rVV10 single point with band energies (20 atoms, 80 k-points, bands at 125 k-points, spin-polarised): 63 s on 16 vCPUs (Intel Xeon).", "r²SCAN+U+rVV10 single point, 4 runs (spin-polarised): from 7 s (20 atoms, 32 k-points) to 31 s (40 atoms, 16 k-points) on 16 vCPUs, summing to 64 s.", "Together these used 34 vCPU-minutes."]}}